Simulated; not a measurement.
{"formula": "Cs2(SH)Cl", "space_group": "P4/nmm", "property": "spin–orbit splittings at the band edges", "method": {"name": "r²SCAN with spin–orbit coupling", "program": "dft", "known_error": "In our tests on 11 semiconductors with no atom heavier than tellurium, r²SCAN's split-off energies were typically 5% under the measured ones (in Carrier and Wei, arXiv:cond-mat/0403409), while its gaps are usually too narrow, and its spin splittings have had only one test against measurement (Sakano et al., arXiv:1205.3005)."}, "notes": ["The bands, and so the gap, were made self-consistent with spin–orbit coupling, with no atom moved.", "The crystal has an inversion, which with time reversal keeps every level twofold, so no band's spins are split.", "The remaining notes are on the crystal's structure and ground state.", "The gap in r²SCAN+rVV10 is typically 20 to 30% too narrow, by our tests."], "caution": "The crystal's structure or ground state is in some doubt; see the notes after the results.", "structure": {"origin_choice": 2, "cell": {"a": 6.068, "c": 7.879}, "sites": [["Cs", "2a", 0.75, 0.25, 0], ["Cs", "2b", 0.75, 0.25, 0.5], ["H", "2c", 0.25, 0.25, 0.0822], ["S", "2c", 0.25, 0.25, 0.2533], ["Cl", "2c", 0.25, 0.25, 0.7531]], "relaxed_in": "r²SCAN+rVV10", "starting_structure": "a calculated one from the Alexandria database"}, "values": {"r²SCAN_gap_without_the_coupling_eV": 4.27, "r²SCAN_gap_with_the_coupling_eV": 4.26, "valence_top_at": "Γ", "conduction_bottom_at": "Γ", "valence_spin_splitting_meV": 0, "valence_spin_splitting_coefficient_α_eV_Å": 0, "conduction_spin_splitting_meV": 0, "conduction_spin_splitting_coefficient_α_eV_Å": 0}, "ground_state": {"method": "r²SCAN+rVV10", "program": "dft", "energy_above_hull_meV_per_atom": 13, "magnetic_order": "none"}, "notes_on_the_results": {"notes": ["Without the coupling, neither edge is a threefold level that lies clear of the other bands, so no split-off energy is given.", "The remaining notes are on the crystal's structure and ground state.", "The crystal's relaxation moved far from the starting structure.", "The crystal's relaxation began in space group P2_1/m with 10 atoms in the primitive cell, and ended within 0.03 Å of the higher symmetry of space group P4/nmm."]}, "run_times": {"this_property": ["r²SCAN single point, 2 runs (10 atoms): 17 s (36 k-points) and 40 s (120 k-points) on 4 vCPUs (Intel Xeon).", "r²SCAN single point with band energies (10 atoms, 36 k-points, bands at 96 k-points): 6 s on 16 vCPUs (Intel Xeon).", "r²SCAN single point with band energies (10 atoms, 36 k-points, bands at 5 k-points): 13 s on 4 vCPUs (Intel Xeon).", "r²SCAN+SOC single point with band energies (10 atoms, 36 k-points, with a search for the band edges over many further k-points): 15 s on 16 vCPUs (Intel Xeon).", "Together these used 10 vCPU-minutes."]}}